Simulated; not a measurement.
{"material": "amorphous SiO₂/largely crystalline HfO₂ with an oxide layer of 50% Lu and 50% Yb", "family": "dipole layers between amorphous silica and largely crystalline hafnia", "design": {"dopant": "Lu", "codopant": "Yb", "share": 50}, "added_cations_1e14_per_cm2": {"Lu": 3.63, "Yb": 3.63}, "method": "Learned potentials made this structure. NEP89 quenched the two films, and PET-MAD relaxed them, and then, with every mass set to 25 u, melted the middle of the stack at 5000 K, held it at 3200 K for 4.5 ps, cooled it to 1400 K in 9 ps and then to 100 K, and relaxed it. r²SCAN in VASP at 420 eV (PAW, Γ point, dipole correction) then relaxed it for up to 12 steps, towards 0.12 eV/Å. Atoms tagged 0 stayed where the potentials put them, and those tagged 2 moved as one body. A threshold shift is the vacuum step of a blank, which is the same stack with a layer of HfO₂, less this stack's. The learned potential is poor for open 4f shells, so it melted Lu in place of Yb, and only the DFT relaxation tells the two apart. There Yb is trivalent, with its 4f electrons held in the core, so their levels are left out of the gap. Our DFT code has no PAW file of Eu, Gd or Yb with 4f in the core, so VASP calculated these cells. The undoped ones are our DFT code's.", "check_against_measurements": "This method missed its check: for six elements, differences between mean shifts were 0.32 V off, where 0.25 was allowed and predicting no change gives 0.44. That supports a large change's direction, and not its size. The other quantities are unchecked. No measured shift was compared for Lu. No measured shift was compared for Yb.", "limits": "There is no silicon channel, gate metal or fixed charge, and the layer was put at the interface by hand. The potentials have no explicit long-range electrostatics. PET-MAD's energies favour large dipoles more than r²SCAN's do, so it probably exaggerates differences between layers. The slab's free faces can set its gap. The melt's height is fixed by an assumed volume for each oxide, which the added thickness mostly repeats.", "note": "This is one small glass. Its step scatters from glass to glass by 0.6 to 1.2 V, depending on the layer, so only the mean of many is a prediction. A state's shares are of its weight inside VASP's PAW spheres, and another division would give other shares.", "zero_of_the_shifts": "The blank only adds HfO₂ to HfO₂, which should shift nothing, yet its vacuum step lies 0.26 ± 0.05 V from that of the stack with no layer, for an unknown cause. So the zero of these shifts is unsure by about that much, and those from the blank were mostly more negative than the measured ones.", "threshold_shift_of_all_cells_V": {"mean": -0.288, "standard_error": 0.083, "cells": 128, "mean_from_the_stack_with_no_layer": -0.023}, "r2SCAN": {"vacuum_step_hafnia_less_silica_eV": -0.385, "slab_gap_eV": 4.509, "highest_filled_state_shares": {"O": 0.95, "Si": 0.0, "Hf": 0.05, "Yb": 0.0, "Lu": 0.0}, "lowest_empty_state_shares": {"O": 0.38, "Si": 0.18, "Hf": 0.07, "Yb": 0.21, "Lu": 0.17}, "threshold_shift_V": -1.032, "largest_force_left_eV_per_angstrom": 0.119, "dopants": {"Lu": {"effective_coordination_number": 4.77, "oxygen_bond_angstrom": 2.173, "share_of_its_oxygens_on_Si": 0.56, "share_of_its_oxygens_on_Hf": 0.39}, "Yb": {"effective_coordination_number": 4.46, "oxygen_bond_angstrom": 2.17, "share_of_its_oxygens_on_Si": 0.27, "share_of_its_oxygens_on_Hf": 0.6}}, "Si_O_Si_bridges": 43, "oxygens_on_one_Si": 10, "O_O_bonds": 0}, "structure_from_the_learned_potentials": {"cell_angstrom": [10.5, 10.5, 29.0], "elements": "O O O O O O Si O O O O O Si Si O O Si O O Si O O Si Si O O O Si O Si Si O O O O O Si O O O Si O O Si Si Si O Si Si Si Si Si O O Si Si O O O O O Si O O Si O O O O O O O Hf O Hf Hf O Hf Hf Hf O Hf O O O O O O O Hf Hf O Hf Hf O O O O Hf O O O Hf O O O O Hf O O O O O Hf O O O Hf Hf Hf O Hf O O O Hf Hf O O O O O O O O O O Hf Hf O O O Hf O O Yb O O O O O Lu Lu O O Lu Yb O Lu O O Yb O Yb", "tags": "11011101000011110100001111110101011001101010001011111001111110011000000121112121222212212121211121221121211211122111211112222122112212222121112211111111111111111111", "positions_angstrom": [[8.728, 10.466, 13.77], [2.405, 10.404, 12.587], [5.738, 10.232, 6.24], [5.832, 8.253, 10.625], [3.734, 4.364, 12.948], [4.168, 0.937, 10.849], [6.43, 6.566, 7.468], [2.151, 5.748, 11.368], [1.25, 0.537, 7.353], [0.655, 1.933, 5.233], [3.642, 8.702, 6.678], [6.142, 5.999, 8.99], [7.776, 4.29, 12.986], [5.221, 6.969, 9.933], [10.079, 1.263, 8.998], [5.025, 10.15, 13.086], [0.728, 7.141, 7.869], [2.282, 1.956, 9.336], [9.621, 7.134, 5.322], [8.644, 1.46, 8.207], [10.139, 5.967, 7.627], [3.02, 0.403, 5.56], [3.528, 5.787, 12.229], [9.321, 10.196, 15.282], [0.22, 1.833, 14.181], [7.928, 0.517, 11.369], [10.055, 6.478, 11.451], [2.693, 3.281, 13.517], [0.461, 9.756, 5.127], [8.856, 9.994, 12.227], [0.999, 1.764, 8.39], [3.713, 6.945, 13.356], [2.16, 6.698, 7.217], [0.975, 7.267, 9.447], [7.364, 3.192, 11.839], [4.944, 6.432, 6.754], [1.363, 0.512, 5.736], [7.902, 2.309, 9.41], [10.397, 10.078, 11.665], [7.773, 0.113, 7.981], [3.248, 0.65, 9.521], [8.379, 9.39, 5.811], [6.819, 4.304, 14.244], [7.14, 9.61, 6.868], [4.124, 10.233, 6.617], [3.674, 7.267, 7.389], [3.57, 1.847, 13.479], [10.28, 2.947, 6.217], [1.043, 6.851, 10.989], [8.958, 6.955, 12.548], [1.446, 9.69, 11.446], [8.226, 2.093, 11.0], [2.346, 3.519, 15.077], [0.056, 8.493, 7.274], [9.87, 8.713, 5.821], [3.937, 0.615, 12.429], [8.403, 9.059, 15.965], [1.569, 8.142, 11.806], [4.764, 6.038, 11.213], [1.403, 3.34, 12.544], [0.338, 9.533, 15.188], [9.252, 5.818, 6.27], [8.962, 2.128, 6.755], [8.306, 8.444, 12.133], [10.408, 2.811, 12.935], [9.746, 4.379, 5.626], [3.961, 7.389, 8.984], [6.796, 8.162, 7.531], [7.65, 5.815, 6.676], [4.055, 0.388, 8.111], [0.745, 3.134, 7.533], [2.166, 10.005, 10.019], [5.181, 6.734, 22.342], [8.749, 4.259, 19.885], [5.153, 0.523, 18.558], [8.598, 5.729, 18.456], [5.18, 2.85, 23.816], [6.845, 8.37, 19.667], [3.43, 4.146, 23.446], [1.704, 0.472, 18.6], [1.681, 2.85, 23.818], [6.932, 9.397, 23.443], [10.431, 0.367, 22.057], [6.93, 2.896, 21.861], [5.157, 4.283, 19.939], [5.183, 8.102, 23.814], [5.18, 0.042, 23.868], [5.034, 5.655, 16.362], [3.428, 2.895, 21.861], [1.665, 5.799, 18.312], [3.43, 9.396, 23.443], [8.564, 9.522, 19.725], [6.928, 4.146, 23.446], [10.484, 3.204, 19.748], [5.177, 9.525, 20.024], [1.679, 4.358, 19.949], [3.43, 0.368, 22.054], [9.161, 1.013, 16.255], [8.678, 6.732, 22.344], [10.434, 8.146, 21.857], [3.389, 9.849, 18.254], [8.758, 1.729, 20.162], [10.431, 9.394, 23.445], [1.658, 1.772, 20.212], [3.432, 5.618, 22.057], [1.676, 7.003, 20.08], [3.372, 4.414, 18.005], [1.68, 6.732, 22.341], [10.455, 1.826, 18.257], [9.343, 3.958, 13.443], [6.547, 9.634, 17.882], [8.681, 8.101, 23.815], [8.68, 0.043, 23.873], [6.953, 3.112, 19.728], [0.126, 4.362, 17.898], [6.88, 6.97, 18.18], [10.431, 2.894, 21.864], [8.744, 0.558, 18.394], [10.403, 8.411, 19.732], [3.403, 3.262, 19.838], [0.031, 9.805, 18.173], [5.182, 1.483, 22.343], [3.432, 8.145, 21.859], [1.68, 5.292, 23.869], [5.18, 5.292, 23.87], [5.177, 5.698, 18.44], [1.68, 1.482, 22.345], [8.682, 2.851, 23.818], [5.226, 1.776, 20.23], [3.464, 1.871, 18.413], [8.677, 5.292, 23.872], [6.929, 5.618, 22.056], [3.488, 7.039, 18.151], [6.934, 8.147, 21.858], [1.68, 8.1, 23.812], [6.933, 0.37, 22.055], [1.681, 0.041, 23.871], [3.42, 8.39, 19.729], [10.429, 4.146, 23.447], [1.663, 9.514, 20.063], [5.162, 6.987, 20.157], [8.634, 7.017, 20.169], [8.682, 1.483, 22.347], [10.428, 5.618, 22.058], [6.989, 1.661, 18.331], [3.535, 6.999, 15.629], [9.765, 2.3, 11.53], [6.908, 4.467, 18.144], [10.353, 7.02, 18.243], [8.759, 5.878, 16.459], [3.738, 9.084, 15.506], [2.228, 10.413, 14.934], [10.145, 7.432, 15.97], [1.596, 6.483, 16.298], [5.033, 1.021, 16.44], [5.52, 8.108, 12.691], [3.765, 2.734, 16.507], [7.737, 5.864, 12.411], [0.246, 2.634, 16.214], [1.917, 1.296, 16.504], [9.521, 7.013, 14.015], [6.917, 5.965, 15.488], [6.175, 7.783, 14.675], [5.976, 9.644, 15.79]]}, "structure_after_r2SCAN": {"cell_angstrom": [10.5, 10.5, 29.0], "elements": "O O O O O O Si O O O O O Si Si O O Si O O Si O O Si Si O O O Si O Si Si O O O O O Si O O O Si O O Si Si Si O Si Si Si Si Si O O Si Si O O O O O Si O O Si O O O O O O O Hf O Hf Hf O Hf Hf Hf O Hf O O O O O O O Hf Hf O Hf Hf O O O O Hf O O O Hf O O O O Hf O O O O O Hf O O O Hf Hf Hf O Hf O O O Hf Hf O O O O O O O O O O Hf Hf O O O Hf O O Yb O O O O O Lu Lu O O Lu Yb O Lu O O Yb O Yb", "tags": "11011101000011110100001111110101011001101010001011111001111110011000000121112121222212212121211121221121211211122111211112222122112212222121112211111111111111111111", "positions_angstrom": [[8.736, 10.51, 13.635], [2.442, 10.365, 12.536], [5.738, 10.232, 6.24], [5.831, 8.272, 10.63], [3.777, 4.317, 12.835], [4.181, 0.957, 10.833], [6.43, 6.566, 7.468], [2.178, 5.717, 11.282], [1.25, 0.537, 7.353], [0.655, 1.933, 5.233], [3.642, 8.702, 6.678], [6.142, 5.999, 8.99], [7.848, 4.211, 13.058], [5.234, 6.986, 9.927], [10.08, 1.245, 8.98], [5.063, 10.185, 13.058], [0.728, 7.141, 7.869], [2.278, 1.944, 9.338], [9.621, 7.134, 5.322], [8.644, 1.46, 8.207], [10.139, 5.967, 7.627], [3.02, 0.403, 5.56], [3.534, 5.76, 12.172], [9.3, 10.308, 15.163], [0.387, 1.741, 14.058], [7.957, 0.488, 11.241], [10.062, 6.401, 11.384], [2.688, 3.29, 13.418], [0.461, 9.756, 5.127], [8.876, 9.965, 12.116], [0.999, 1.764, 8.39], [3.671, 6.91, 13.31], [2.16, 6.698, 7.217], [0.976, 7.29, 9.433], [7.42, 3.171, 11.859], [4.944, 6.432, 6.754], [1.363, 0.512, 5.736], [7.912, 2.349, 9.38], [10.426, 10.065, 11.583], [7.773, 0.113, 7.981], [3.257, 0.647, 9.516], [8.379, 9.39, 5.811], [6.887, 4.184, 14.314], [7.14, 9.61, 6.868], [4.124, 10.233, 6.617], [3.674, 7.267, 7.389], [3.529, 1.843, 13.442], [10.28, 2.947, 6.217], [1.049, 6.816, 10.957], [9.025, 6.949, 12.517], [1.466, 9.653, 11.406], [8.24, 2.082, 10.965], [2.299, 3.621, 14.946], [0.056, 8.493, 7.274], [9.87, 8.713, 5.821], [3.946, 0.618, 12.407], [8.369, 9.228, 15.915], [1.571, 8.106, 11.779], [4.791, 6.057, 11.201], [1.428, 3.326, 12.409], [0.305, 9.627, 15.118], [9.252, 5.818, 6.27], [8.962, 2.128, 6.755], [8.36, 8.408, 12.042], [10.474, 2.736, 12.853], [9.746, 4.379, 5.626], [3.961, 7.389, 8.984], [6.796, 8.162, 7.531], [7.65, 5.815, 6.676], [4.055, 0.388, 8.111], [0.745, 3.134, 7.533], [2.205, 9.972, 9.99], [5.142, 6.858, 22.137], [8.692, 4.353, 19.708], [5.096, 0.601, 18.389], [8.562, 5.831, 18.306], [5.141, 2.974, 23.61], [6.767, 8.465, 19.454], [3.391, 4.27, 23.24], [1.68, 0.596, 18.439], [1.642, 2.974, 23.613], [6.893, 9.521, 23.238], [10.392, 0.491, 21.852], [6.891, 3.02, 21.656], [5.116, 4.365, 19.744], [5.144, 8.226, 23.608], [5.141, 0.166, 23.662], [4.926, 5.634, 16.223], [3.39, 3.019, 21.656], [1.608, 5.904, 18.184], [3.392, 9.52, 23.238], [8.48, 9.616, 19.43], [6.889, 4.27, 23.24], [10.436, 3.326, 19.578], [5.124, 9.639, 19.882], [1.616, 4.479, 19.808], [3.392, 0.492, 21.849], [9.173, 1.181, 16.063], [8.64, 6.856, 22.138], [10.395, 8.271, 21.652], [3.331, 9.959, 18.093], [8.74, 1.835, 19.96], [10.392, 9.518, 23.239], [1.625, 1.903, 20.024], [3.393, 5.743, 21.851], [1.646, 7.13, 19.898], [3.273, 4.525, 17.879], [1.641, 6.856, 22.136], [10.441, 1.962, 18.073], [9.42, 3.828, 13.495], [6.279, 9.581, 17.667], [8.642, 8.225, 23.609], [8.641, 0.167, 23.667], [6.912, 3.174, 19.525], [0.065, 4.494, 17.756], [6.821, 7.003, 18.016], [10.392, 3.018, 21.658], [8.77, 0.689, 18.194], [10.35, 8.545, 19.553], [3.339, 3.376, 19.663], [0.015, 9.938, 18.01], [5.143, 1.607, 22.138], [3.393, 8.269, 21.654], [1.641, 5.416, 23.664], [5.141, 5.416, 23.665], [5.128, 5.777, 18.292], [1.642, 1.606, 22.14], [8.643, 2.975, 23.613], [5.211, 1.88, 20.04], [3.459, 1.979, 18.257], [8.638, 5.416, 23.666], [6.89, 5.742, 21.851], [3.46, 7.142, 17.968], [6.895, 8.271, 21.653], [1.641, 8.224, 23.607], [6.894, 0.494, 21.85], [1.642, 0.166, 23.666], [3.375, 8.509, 19.549], [10.391, 4.27, 23.242], [1.618, 9.632, 19.886], [5.107, 7.094, 19.967], [8.582, 7.137, 19.983], [8.644, 1.608, 22.141], [10.389, 5.742, 21.852], [6.965, 1.669, 18.158], [3.459, 7.083, 15.581], [9.789, 2.274, 11.463], [6.869, 4.524, 17.948], [10.304, 7.138, 18.106], [8.722, 6.031, 16.317], [3.65, 9.166, 15.335], [2.139, 10.542, 14.846], [10.12, 7.561, 15.88], [1.526, 6.569, 16.194], [4.972, 1.126, 16.281], [5.416, 8.114, 12.679], [3.763, 2.873, 16.367], [7.831, 5.815, 12.564], [0.233, 2.748, 16.057], [1.886, 1.434, 16.389], [9.732, 7.136, 13.907], [6.844, 5.962, 15.425], [6.121, 7.8, 14.596], [5.843, 9.74, 15.609]]}, "run_times": ["melt and quench of 2 cells with the learned potential PET-MAD, 64 runs (164 atoms): 2,031 to 5,452 s each on 4 vCPUs (AMD EPYC, Intel Xeon).", "r²SCAN relaxation in VASP, 128 runs (164 atoms): 2,058 to 8,592 s each on 16 vCPUs (AMD EPYC, Intel Xeon).", "HSE06 single point in VASP, 4 runs (164 atoms): 1,301 to 2,022 s each on 16 vCPUs (AMD EPYC, Intel Xeon)."]}